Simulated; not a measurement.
{"formula": "Cs2TlLaO4", "space_group": "I-4", "property": "effective masses", "method": {"name": "r²SCAN+rVV10 without spin–orbit coupling or phonons, as the bare bands' conductivity masses, averaged over each edge's carriers at 300 K", "program": "The DFT code and BoltzTraP2 26.3.1", "known_error": "We have no test on bands as narrow as its holes', whose masses depend strongly on the functional, and whose real carriers often hop as small polarons, while in our tests the electrons' masses of 12 semiconductors were 8% off HSE06's."}, "notes": ["A carrier's mass is the harmonic mean over directions.", "The distance to the next band is the least at one k-point, among the states within 0.1 eV of the edge.", "Spin–orbit coupling on its heavy atoms can change the masses markedly.", "Coordinates of k are in the reciprocal axes of the conventional cell.", "The remaining notes are on the crystal's structure and ground state.", "The gap in r²SCAN+rVV10 is typically 20 to 30% too narrow, by our tests."], "structure": {"cell": {"a": 6.622, "c": 8.391}, "sites": [["Cs", "2a", 0, 0, 0], ["Cs", "2c", 0, 0.5, 0.25], ["Tl", "2b", 0, 0, 0.5], ["La", "2d", 0, 0.5, 0.75], ["O", "8g", 0.155, 0.2455, 0.6161]], "relaxed_in": "r²SCAN+rVV10", "starting_structure": "a calculated one from the Alexandria database"}, "values": {"electron_mass_mₑ": 0.65, "electron_masses_by_direction_mₑ": {"in the ab plane": 0.63, "along c": 0.69}, "electron_density_of_states_mass_mₑ": 0.63, "effective_density_of_conduction_states_at_300_K_per_cm3": 1.3e+19, "conduction_bottom_at": "Γ", "distance_to_the_next_conduction_band_eV": 2.5, "hole_mass_mₑ": 3.0, "hole_masses_by_direction_mₑ": {"in the ab plane": 2.1, "along c": 26}, "hole_density_of_states_mass_mₑ": 5.7, "effective_density_of_valence_states_at_300_K_per_cm3": 3.4e+20, "valence_top_at": "zone-boundary point k = (0.5, 0.5, 0)", "distance_to_the_next_valence_band_eV": 0.17}, "ground_state": {"method": "r²SCAN+rVV10", "program": "dft", "energy_above_hull_meV_per_atom": 82, "magnetic_order": "none"}, "run_times": {"this_property": ["r²SCAN+rVV10 single point with band energies (8 atoms, 4×4×4 k-mesh, bands at 52 k-points): 10 s on 4 vCPUs (AMD EPYC).", "r²SCAN+rVV10 single point with band energies, 4 runs (8 atoms, 4×4×4 k-mesh): from 10 s (bands at 99 k-points) to 15 s (bands at 320 k-points) on 16 vCPUs, summing to 54 s.", "BoltzTraP2, band interpolation and Boltzmann transport (8 atoms, 4 bands, 403 irreducible k-points): 6 s on 4 vCPUs (AMD EPYC).", "Together these used 15 vCPU-minutes."]}}